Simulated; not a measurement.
{"formula": "La7Bi2SbN2", "space_group": "I4/mmm", "property": "plasma frequency and Fermi velocity", "method": {"name": "r²SCAN+rVV10", "program": "The DFT code and BoltzTraP2 26.3.1", "known_error": "In our tests on 28 metals, its plasma frequencies missed the measured ones by 13% in the median and were mostly too high, most of all in the magnets Fe and FeSn, at 1.7 and 2.6 times the measured."}, "notes": ["BoltzTraP2 interpolated the bands from 180 irreducible k-points. The sums over the Fermi surface are at 300 K, without spin–orbit coupling. The plasma frequency is Drude's, unscreened. All electrons are taken to have one mean free path λ, which isn't calculated. Correlations that make electrons heavier are left out."], "values": {"plasma_frequency_eV": 3.2, "rms_fermi_velocity_1e5_m_per_s": 3.6, "resistivity_times_mean_free_path_1e-16_ohm_m2": 19.5, "lowest_plasma_frequency_eV": 1.34, "highest_plasma_frequency_eV": 3.8, "resistivity_times_mean_free_path_along_best_axis_1e-16_ohm_m2": 13.9, "resistivity_times_mean_free_path_along_worst_axis_1e-16_ohm_m2": 101}, "structure": {"cell": {"a": 5.027, "c": 26.842}, "sites": [["La", "2a", 0, 0, 0], ["La", "4e", 0, 0, 0.191], ["La", "8g", 0, 0.5, 0.0885], ["Bi", "4e", 0, 0, 0.3185], ["Sb", "2b", 0, 0, 0.5], ["N", "4e", 0, 0, 0.1013]], "relaxed_in": "r²SCAN+rVV10", "starting_structure": "a calculated one from the Alexandria database"}, "ground_state": {"method": "r²SCAN+rVV10", "program": "dft", "energy_above_hull_meV_per_atom": 36, "magnetic_order": "none"}, "notes_on_the_results": {"notes": ["The plasma frequency is 3.80 eV in the ab plane and 1.34 along c, with a root mean square of 3.20. On their own k-mesh, these sums have 0.85 states per eV and atom at the Fermi level.", "The resistivity times λ is 13.9 × 10⁻¹⁶ Ω m² in the ab plane and 101 along c, with a harmonic mean of 19.5."]}, "run_times": {"this_property": ["r²SCAN+rVV10 single point with band energies, 5 runs (12 atoms, 128 k-points): from 12 s (bands at 30 k-points) to 52 s (bands at 320 k-points) on 16 vCPUs (AMD EPYC), summing to 2.5 min.", "BoltzTraP2, band interpolation and Boltzmann transport, 3 runs (12 atoms, 9 bands): from 2 s (30 irreducible k-points) to 3 s (180 irreducible k-points) on 4 vCPUs (Intel Xeon), summing to 7 s.", "Together these used 40 vCPU-minutes."]}}